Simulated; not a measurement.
{"series": "Fluorite oxides with 2 Al on cation sites, 1 anion vacancy and 2 uncompensated anion vacancies, in a cell of 32 formula units, stress-free", "what_changes": "the host", "about": "These values are gathered from the members' own records, and the series may have further members that aren't given here. A pair of members is compared in the methods that have both. The methods disagree on it if two put it in opposite orders, each by more than any stated margin, and it's otherwise too close to tell if one is within that margin. Signs are counted likewise. A percentage is null where the mean size is within the margin. Agreement between methods doesn't show that they're right.", "quantities": [{"quantity": "the monoclinic (P2₁/c) phase's energy over the polar phase's, in meV per formula unit", "methods_and_checks": ["DFT, from structures that the learned potential PET-MAD proposed. Each semilocal functional has its own relaxations, and any other method is a single point on those of r²SCAN+rVV10. The nearest checks against measurements follow, for r²SCAN+rVV10. The tetragonal phase's energy over the monoclinic's at 0 K, against the heats of that change in hot HfO2 and ZrO2: 28% too high on 2 values (mark 30%); the change is 98% off. This missed our marks. Whether the dopants with which one lab found a high remanent polarisation (Y, La, Sr, Ba, Nd, Sm and Er) favour polar over monoclinic HfO2, at 6.25%, more than those with a low one (Al, Ga, In, Mg, Co and Ni): 42 of 42 pairs go the right way. This met our marks. The order within either group wasn't tested. Which way HfO2's phases move with more Y, Sr, Ba, Mg or Ce, against experiment: 5 of 6 go the right way. This met our marks. The wrong one is Mg's."], "members": [{"member": "Hf0.5Zr0.5O2", "r²SCAN+rVV10": -6.1, "r²SCAN": -23.4, "PBEsol": -24.2, "LDA": -10.2, "HSE06": -34.5}, {"member": "HfO2", "r²SCAN+rVV10": -12.4, "r²SCAN": -30.5, "PBEsol": -30.2, "LDA": -16.8, "HSE06": -40.8}, {"member": "ZrO2", "r²SCAN+rVV10": 5.5, "r²SCAN": -11.2, "PBEsol": -13.1, "LDA": 2.0, "HSE06": -24.8}], "agreement": {"margin": 2.0, "all methods": {"on_each_member's_sign": {"agree": 2, "disagree": 1}, "on_each_pair's_order": {"agree": 3, "disagree": 0}}, "r²SCAN against r²SCAN+rVV10": {"on_each_member's_sign": {"agree": 2, "disagree": 1}, "on_each_pair's_order": {"agree": 3, "disagree": 0}, "mean_difference": -17.4, "mean_absolute_difference_as_percent_of_the_mean_size": 217.1, "mean_absolute_difference_in_changes_between_members_as_percent_of_their_mean_size": 7.8}, "PBEsol against r²SCAN+rVV10": {"on_each_member's_sign": {"agree": 2, "disagree": 1}, "on_each_pair's_order": {"agree": 3, "disagree": 0}, "mean_difference": -18.2, "mean_absolute_difference_as_percent_of_the_mean_size": 227.1, "mean_absolute_difference_in_changes_between_members_as_percent_of_their_mean_size": 4.5}, "LDA against r²SCAN+rVV10": {"on_each_member's_sign": {"agree": 2, "disagree": 0, "too_close_to_tell": 1}, "on_each_pair's_order": {"agree": 3, "disagree": 0}, "mean_difference": -4.0, "mean_absolute_difference_as_percent_of_the_mean_size": 50.0, "mean_absolute_difference_in_changes_between_members_as_percent_of_their_mean_size": 5.0}, "HSE06 against r²SCAN+rVV10": {"on_each_member's_sign": {"agree": 2, "disagree": 1}, "on_each_pair's_order": {"agree": 3, "disagree": 0}, "mean_difference": -29.0, "mean_absolute_difference_as_percent_of_the_mean_size": 362.9, "mean_absolute_difference_in_changes_between_members_as_percent_of_their_mean_size": 10.6}}}, {"quantity": "the tetragonal (P4₂/nmc) phase's energy over the polar phase's, in meV per formula unit", "methods_and_checks": ["DFT, from structures that the learned potential PET-MAD proposed. Each semilocal functional has its own relaxations, and any other method is a single point on those of r²SCAN+rVV10. The nearest checks against measurements follow, for r²SCAN+rVV10. The tetragonal phase's energy over the monoclinic's at 0 K, against the heats of that change in hot HfO2 and ZrO2: 28% too high on 2 values (mark 30%); the change is 98% off. This missed our marks. Whether the dopants with which one lab found a high remanent polarisation (Y, La, Sr, Ba, Nd, Sm and Er) favour polar over monoclinic HfO2, at 6.25%, more than those with a low one (Al, Ga, In, Mg, Co and Ni): 42 of 42 pairs go the right way. This met our marks. The order within either group wasn't tested. Which way HfO2's phases move with more Y, Sr, Ba, Mg or Ce, against experiment: 5 of 6 go the right way. This met our marks. The wrong one is Mg's."], "members": [{"member": "Hf0.5Zr0.5O2", "r²SCAN+rVV10": 19.2, "r²SCAN": 19.9, "PBEsol": 21.5, "LDA": 12.4, "HSE06": 20.1}, {"member": "HfO2", "note": "Its own record lists a doubt. The cell that is listed as tetragonal is so only on average. It has distorted with the cell's own period, and only 43% of the Hf and Zr that could have eight bonds keep them. An undistorted tetragonal phase would lie higher.", "r²SCAN+rVV10": 31.6, "r²SCAN": 30.3, "PBEsol": 30.0, "LDA": 27.7, "HSE06": 25.8}, {"member": "ZrO2", "r²SCAN+rVV10": 11.8, "r²SCAN": 15.1, "PBEsol": 11.6, "LDA": -1.8, "HSE06": 14.9}], "agreement": {"margin": 2.0, "all methods": {"on_each_member's_sign": {"agree": 2, "disagree": 0, "too_close_to_tell": 1}, "on_each_pair's_order": {"agree": 3, "disagree": 0}}, "r²SCAN against r²SCAN+rVV10": {"on_each_member's_sign": {"agree": 3, "disagree": 0}, "on_each_pair's_order": {"agree": 3, "disagree": 0}, "mean_difference": 0.9, "mean_absolute_difference_as_percent_of_the_mean_size": 8.5, "mean_absolute_difference_in_changes_between_members_as_percent_of_their_mean_size": 23.2}, "PBEsol against r²SCAN+rVV10": {"on_each_member's_sign": {"agree": 3, "disagree": 0}, "on_each_pair's_order": {"agree": 3, "disagree": 0}, "mean_difference": 0.167, "mean_absolute_difference_as_percent_of_the_mean_size": 6.5, "mean_absolute_difference_in_changes_between_members_as_percent_of_their_mean_size": 19.7}, "LDA against r²SCAN+rVV10": {"on_each_member's_sign": {"agree": 2, "disagree": 0, "too_close_to_tell": 1}, "on_each_pair's_order": {"agree": 3, "disagree": 0}, "mean_difference": -8.1, "mean_absolute_difference_as_percent_of_the_mean_size": 38.8, "mean_absolute_difference_in_changes_between_members_as_percent_of_their_mean_size": 49.0}, "HSE06 against r²SCAN+rVV10": {"on_each_member's_sign": {"agree": 3, "disagree": 0}, "on_each_pair's_order": {"agree": 3, "disagree": 0}, "mean_difference": -0.6, "mean_absolute_difference_as_percent_of_the_mean_size": 15.7, "mean_absolute_difference_in_changes_between_members_as_percent_of_their_mean_size": 44.9}}}, {"quantity": "the polar phase's gap, in eV", "methods_and_checks": ["DFT, from structures that the learned potential PET-MAD proposed. Each semilocal functional has its own relaxations, and any other method is a single point on those of r²SCAN+rVV10. The gap counts a defect's level. The nearest checks against measurements follow. The HSE06 gap, against a film of Hf0.5Zr0.5O2: 6% too high on 1 value (mark 10%). This met our marks."], "members": [{"member": "Hf0.5Zr0.5O2", "r²SCAN+rVV10": 1.56, "r²SCAN": 1.55, "PBEsol": 1.23, "LDA": 1.18, "HSE06": 2.21}, {"member": "HfO2", "r²SCAN+rVV10": 1.2, "r²SCAN": 1.24, "PBEsol": 0.88, "LDA": 0.79, "HSE06": 1.78}, {"member": "ZrO2", "r²SCAN+rVV10": 1.04, "r²SCAN": 1.06, "PBEsol": 0.74, "LDA": 0.69, "HSE06": 1.62}], "agreement": {"margin": 0.03, "all methods": {"on_each_member's_sign": {"agree": 3, "disagree": 0}, "on_each_pair's_order": {"agree": 3, "disagree": 0}}, "r²SCAN against r²SCAN+rVV10": {"on_each_member's_sign": {"agree": 3, "disagree": 0}, "on_each_pair's_order": {"agree": 3, "disagree": 0}, "mean_difference": 0.0167, "mean_absolute_difference_as_percent_of_the_mean_size": 1.8, "mean_absolute_difference_in_changes_between_members_as_percent_of_their_mean_size": 9.6}, "PBEsol against r²SCAN+rVV10": {"on_each_member's_sign": {"agree": 3, "disagree": 0}, "on_each_pair's_order": {"agree": 3, "disagree": 0}, "mean_difference": -0.317, "mean_absolute_difference_as_percent_of_the_mean_size": 25.0, "mean_absolute_difference_in_changes_between_members_as_percent_of_their_mean_size": 5.8}, "LDA against r²SCAN+rVV10": {"on_each_member's_sign": {"agree": 3, "disagree": 0}, "on_each_pair's_order": {"agree": 3, "disagree": 0}, "mean_difference": -0.38, "mean_absolute_difference_as_percent_of_the_mean_size": 30.0, "mean_absolute_difference_in_changes_between_members_as_percent_of_their_mean_size": 11.5}, "HSE06 against r²SCAN+rVV10": {"on_each_member's_sign": {"agree": 3, "disagree": 0}, "on_each_pair's_order": {"agree": 3, "disagree": 0}, "mean_difference": 0.603, "mean_absolute_difference_as_percent_of_the_mean_size": 47.6, "mean_absolute_difference_in_changes_between_members_as_percent_of_their_mean_size": 13.5}}}, {"quantity": "the barrier to uniform reversal by the tetragonal structure, in meV per formula unit", "methods_and_checks": ["DFT, from structures that the learned potential PET-MAD proposed. Each semilocal functional has its own relaxations, and any other method is a single point on those of r²SCAN+rVV10. A barrier is its top over the starting state, so it leaves out the larger climb from any lower structure on the way. Barriers have no measured values. The nearest checks against measurements follow, for r²SCAN+rVV10. The steepest slope of a uniform reversal's energy against its polarisation, on the route where it's least, against the coercive fields along c of (111) HfO2 films with Ce, Y or Zr: 7.7 times as large on 5 values (mark 50%). This missed our marks. Films switch by nuclei and moving walls."], "members": [{"member": "Hf0.5Zr0.5O2", "r²SCAN+rVV10": 67.3, "r²SCAN": 64.1, "PBEsol": 64.7, "LDA": 68.8, "HSE06": 63.5}, {"member": "HfO2", "note": "Its own record lists a doubt. In images of the route by the tetragonal structure, the DFT code warned of no_initial_moments.", "r²SCAN+rVV10": 93.1, "r²SCAN": 88.9, "PBEsol": 87.2, "LDA": 93.5, "HSE06": 86.1}, {"member": "ZrO2", "note": "Its own record lists a doubt. In r²SCAN, the reversed state of the route by the tetragonal structure relaxed to a structure nearer to the tetragonal phase. In LDA, the reversed state of the route by the tetragonal structure relaxed to a structure nearer to the tetragonal phase.", "r²SCAN+rVV10": 73.6, "PBEsol": 70.1, "HSE06": 69.7}], "agreement": {"margin": 2.0, "all methods": {"on_each_member's_sign": {"agree": 3, "disagree": 0}, "on_each_pair's_order": {"agree": 3, "disagree": 0}}, "PBEsol against r²SCAN+rVV10": {"on_each_member's_sign": {"agree": 3, "disagree": 0}, "on_each_pair's_order": {"agree": 3, "disagree": 0}, "mean_difference": -4.0, "mean_absolute_difference_as_percent_of_the_mean_size": 5.1, "mean_absolute_difference_in_changes_between_members_as_percent_of_their_mean_size": 12.8}, "HSE06 against r²SCAN+rVV10": {"on_each_member's_sign": {"agree": 3, "disagree": 0}, "on_each_pair's_order": {"agree": 3, "disagree": 0}, "mean_difference": -4.9, "mean_absolute_difference_as_percent_of_the_mean_size": 6.3, "mean_absolute_difference_in_changes_between_members_as_percent_of_their_mean_size": 12.4}, "r²SCAN against r²SCAN+rVV10": {"on_each_member's_sign": {"agree": 2, "disagree": 0}, "on_each_pair's_order": {"agree": 1, "disagree": 0}, "mean_difference": -3.7, "mean_absolute_difference_as_percent_of_the_mean_size": 4.6, "mean_absolute_difference_in_changes_between_members_as_percent_of_their_mean_size": 3.9}, "LDA against r²SCAN+rVV10": {"on_each_member's_sign": {"agree": 2, "disagree": 0}, "on_each_pair's_order": {"agree": 1, "disagree": 0}, "mean_difference": 0.95, "mean_absolute_difference_as_percent_of_the_mean_size": 1.2, "mean_absolute_difference_in_changes_between_members_as_percent_of_their_mean_size": 4.3}}}, {"quantity": "the barrier to uniform reversal across the cation planes, in meV per formula unit", "methods_and_checks": ["DFT, from structures that the learned potential PET-MAD proposed. Each semilocal functional has its own relaxations, and any other method is a single point on those of r²SCAN+rVV10. A barrier is its top over the starting state, so it leaves out the larger climb from any lower structure on the way. Barriers have no measured values. The nearest checks against measurements follow, for r²SCAN+rVV10. The steepest slope of a uniform reversal's energy against its polarisation, on the route where it's least, against the coercive fields along c of (111) HfO2 films with Ce, Y or Zr: 7.7 times as large on 5 values (mark 50%). This missed our marks. Films switch by nuclei and moving walls."], "members": [{"member": "Hf0.5Zr0.5O2", "r²SCAN+rVV10": 142.5, "r²SCAN": 154.6, "PBEsol": 138.6, "LDA": 133.3, "HSE06": 169.9}, {"member": "HfO2", "r²SCAN+rVV10": 167.2, "r²SCAN": 180.3, "PBEsol": 161.0, "LDA": 156.0, "HSE06": 193.3}, {"member": "ZrO2", "r²SCAN+rVV10": 139.1, "r²SCAN": 150.9, "PBEsol": 134.3, "LDA": 130.1, "HSE06": 166.4}], "agreement": {"margin": 2.0, "all methods": {"on_each_member's_sign": {"agree": 3, "disagree": 0}, "on_each_pair's_order": {"agree": 3, "disagree": 0}}, "r²SCAN against r²SCAN+rVV10": {"on_each_member's_sign": {"agree": 3, "disagree": 0}, "on_each_pair's_order": {"agree": 3, "disagree": 0}, "mean_difference": 12.3, "mean_absolute_difference_as_percent_of_the_mean_size": 8.2, "mean_absolute_difference_in_changes_between_members_as_percent_of_their_mean_size": 4.6}, "PBEsol against r²SCAN+rVV10": {"on_each_member's_sign": {"agree": 3, "disagree": 0}, "on_each_pair's_order": {"agree": 3, "disagree": 0}, "mean_difference": -4.97, "mean_absolute_difference_as_percent_of_the_mean_size": 3.3, "mean_absolute_difference_in_changes_between_members_as_percent_of_their_mean_size": 8.2}, "LDA against r²SCAN+rVV10": {"on_each_member's_sign": {"agree": 3, "disagree": 0}, "on_each_pair's_order": {"agree": 3, "disagree": 0}, "mean_difference": -9.8, "mean_absolute_difference_as_percent_of_the_mean_size": 6.6, "mean_absolute_difference_in_changes_between_members_as_percent_of_their_mean_size": 7.8}, "HSE06 against r²SCAN+rVV10": {"on_each_member's_sign": {"agree": 3, "disagree": 0}, "on_each_pair's_order": {"agree": 3, "disagree": 0}, "mean_difference": 26.9, "mean_absolute_difference_as_percent_of_the_mean_size": 18.0, "mean_absolute_difference_in_changes_between_members_as_percent_of_their_mean_size": 4.6}}}, {"quantity": "the polarisation that reverses by the tetragonal structure, in μC/cm²", "methods_and_checks": ["DFT, from structures that the learned potential PET-MAD proposed. Each semilocal functional has its own relaxations, and any other method is a single point on those of r²SCAN+rVV10. The nearest checks against measurements follow, for r²SCAN+rVV10. The polarisation by the tetragonal route, against spontaneous ones inferred from Y-doped HfO2 films: 12% off on 3 values (mark 20%). This met our marks. That polarisation, against √3 times the remanent one of (111) HfO2 films with Ce, Y or Zr: 2.1 times as large on 5 values (mark 20%); the changes are 46% off; 2 of 2 go the right way. This missed our marks. A remanent value counts only the part of a film that is polar and switches."], "members": [{"member": "Hf0.5Zr0.5O2", "r²SCAN+rVV10": 51.1, "r²SCAN": 48.2, "PBEsol": 51.9, "LDA": 54.2}, {"member": "HfO2", "note": "Its own record lists a doubt. In images of the route by the tetragonal structure, the DFT code warned of no_initial_moments.", "r²SCAN+rVV10": 51.7, "r²SCAN": 49.9, "LDA": 54.8}, {"member": "ZrO2", "note": "Its own record lists a doubt. In r²SCAN, the reversed state of the route by the tetragonal structure relaxed to a structure nearer to the tetragonal phase. In LDA, the reversed state of the route by the tetragonal structure relaxed to a structure nearer to the tetragonal phase.", "r²SCAN+rVV10": 48.8, "PBEsol": 50.5}], "agreement": {"margin": 0.3, "all methods": {"on_each_member's_sign": {"agree": 3, "disagree": 0}, "on_each_pair's_order": {"agree": 2, "disagree": 0}}, "r²SCAN against r²SCAN+rVV10": {"on_each_member's_sign": {"agree": 2, "disagree": 0}, "on_each_pair's_order": {"agree": 1, "disagree": 0}, "mean_difference": -2.35, "mean_absolute_difference_as_percent_of_the_mean_size": 4.6, "mean_absolute_difference_in_changes_between_members_as_percent_of_their_mean_size": 183.3}, "PBEsol against r²SCAN+rVV10": {"on_each_member's_sign": {"agree": 2, "disagree": 0}, "on_each_pair's_order": {"agree": 1, "disagree": 0}, "mean_difference": 1.25, "mean_absolute_difference_as_percent_of_the_mean_size": 2.5, "mean_absolute_difference_in_changes_between_members_as_percent_of_their_mean_size": 39.1}, "LDA against r²SCAN+rVV10": {"on_each_member's_sign": {"agree": 2, "disagree": 0}, "on_each_pair's_order": {"agree": 1, "disagree": 0}, "mean_difference": 3.1, "mean_absolute_difference_as_percent_of_the_mean_size": 6.0, "mean_absolute_difference_in_changes_between_members_as_percent_of_their_mean_size": 0.0}}}, {"quantity": "the polarisation that reverses across the cation planes, in μC/cm²", "methods_and_checks": ["DFT, from structures that the learned potential PET-MAD proposed. Each semilocal functional has its own relaxations, and any other method is a single point on those of r²SCAN+rVV10. The nearest checks against measurements follow, for r²SCAN+rVV10. The polarisation by the tetragonal route, against spontaneous ones inferred from Y-doped HfO2 films: 12% off on 3 values (mark 20%). This met our marks. That polarisation, against √3 times the remanent one of (111) HfO2 films with Ce, Y or Zr: 2.1 times as large on 5 values (mark 20%); the changes are 46% off; 2 of 2 go the right way. This missed our marks. A remanent value counts only the part of a film that is polar and switches."], "members": [{"member": "Hf0.5Zr0.5O2", "r²SCAN+rVV10": 70.9, "r²SCAN": 72.7, "PBEsol": 69.6, "LDA": 69.2}, {"member": "HfO2", "r²SCAN+rVV10": 70.9, "r²SCAN": 72.4, "PBEsol": 70.4, "LDA": 70.0}, {"member": "ZrO2", "r²SCAN+rVV10": 71.0, "r²SCAN": 72.3, "PBEsol": 70.0, "LDA": 70.4}], "agreement": {"margin": 0.3, "all methods": {"on_each_member's_sign": {"agree": 3, "disagree": 0}, "on_each_pair's_order": {"agree": 0, "disagree": 2, "too_close_to_tell": 1}}, "r²SCAN against r²SCAN+rVV10": {"on_each_member's_sign": {"agree": 3, "disagree": 0}, "on_each_pair's_order": {"agree": 0, "disagree": 0, "too_close_to_tell": 3}, "mean_difference": 1.53, "mean_absolute_difference_as_percent_of_the_mean_size": 2.2, "mean_absolute_difference_in_changes_between_members_as_percent_of_their_mean_size": null}, "PBEsol against r²SCAN+rVV10": {"on_each_member's_sign": {"agree": 3, "disagree": 0}, "on_each_pair's_order": {"agree": 0, "disagree": 0, "too_close_to_tell": 3}, "mean_difference": -0.933, "mean_absolute_difference_as_percent_of_the_mean_size": 1.3, "mean_absolute_difference_in_changes_between_members_as_percent_of_their_mean_size": null}, "LDA against r²SCAN+rVV10": {"on_each_member's_sign": {"agree": 3, "disagree": 0}, "on_each_pair's_order": {"agree": 0, "disagree": 0, "too_close_to_tell": 3}, "mean_difference": -1.07, "mean_absolute_difference_as_percent_of_the_mean_size": 1.5, "mean_absolute_difference_in_changes_between_members_as_percent_of_their_mean_size": null}}}]}